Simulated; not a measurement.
{"formula": "Sc6PS2", "space_group": "C2/m", "property": "electric field gradients and quadrupole couplings", "method": {"name": "r²SCAN", "program": "dft", "known_error": "These runs use the DFT code's usual PAW data, as the ground state did."}, "notes": ["The gradients are for atoms at rest. Vzz is the tensor's principal value of largest size. A coupling is the size of eQVzz/h, for the isotope's tabulated quadrupole moment Q (Stone, IAEA, INDC(NDS)-0833, 2021). A site's number counts its element's sites in the structure's order.", "The gradients are those of the magnetic state, whose order, uneven filling of the orbitals or slight distortion can give a site a gradient or an asymmetry that the structure's symmetry forbids. Where it makes a site's atoms differ, the largest is given. An NQR line leaves out the hyperfine field of that order, which would split it.", "The remaining notes are on the crystal's structure and ground state.", "r²SCAN can give a metal moments that are too large, or that the real one lacks, and can choose the wrong order."], "caution": "Some of these results are doubtful; see the notes after them.", "values": {"sites": {"Sc1": {"Vzz_1e21_V_per_m2": -1.57, "asymmetry": 0.46, "Vzz_axis": "at 13° to its shortest bond (to P)", "isotope": "45Sc", "quadrupole_coupling_size_MHz": 8.37, "highest_NQR_line_MHz": 1.76}, "Sc2": {"Vzz_1e21_V_per_m2": -0.83, "asymmetry": 0.3, "Vzz_axis": "at 52° to its shortest bond (to S)", "isotope": "45Sc", "quadrupole_coupling_size_MHz": 4.4, "highest_NQR_line_MHz": 0.935}, "Sc3": {"Vzz_1e21_V_per_m2": 1.44, "asymmetry": 0.24, "Vzz_axis": "towards a neighbouring S", "isotope": "45Sc", "quadrupole_coupling_size_MHz": 7.66, "highest_NQR_line_MHz": 1.63}, "P": {"Vzz_1e21_V_per_m2": 0.69, "asymmetry": 0.97}, "S": {"Vzz_1e21_V_per_m2": 0.97, "asymmetry": 0.68, "isotope": "33S", "quadrupole_coupling_size_MHz": 1.62, "highest_NQR_line_MHz": 0.872}}}, "structure": {"cell": {"a": 13.088, "b": 3.565, "c": 8.45, "beta": 104.98}, "sites": [["Sc", "4i", 0.0223, 0, 0.3109], ["Sc", "4i", 0.3115, 0, 0.3559], ["Sc", "4i", 0.3567, 0, 0.9768], ["P", "2a", 0, 0, 0], ["S", "4i", 0.3324, 0, 0.6646]], "relaxed_in": "r²SCAN", "starting_structure": "a calculated one from the Alexandria database"}, "ground_state": {"method": "r²SCAN", "program": "dft", "energy_above_hull_meV_per_atom": 73, "magnetic_order": "antiferromagnetic"}, "notes_on_the_results": {"notes": ["At P and S, a coarser mesh of k-points may change the gradient by up to a quarter, or by 0.04 × 10²¹ V/m² where it is small.", "Where the asymmetry is near 1, Vzz's sign and axis say little."]}, "run_times": {"this_property": ["r²SCAN single point with electric field gradients (9 atoms, 2,304 k-points, spin-polarised): 4.1 min on 16 vCPUs (Intel Xeon).", "r²SCAN single point with electric field gradients on a coarser k-mesh as a check (9 atoms, 1,120 k-points, spin-polarised): 3.9 min on 16 vCPUs (Intel Xeon).", "Together these used 2.1 vCPU-hours."]}}